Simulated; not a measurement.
{"formula": "Ca2AgWO6", "space_group": "P1", "property": "electric field gradients and quadrupole couplings", "method": {"name": "r²SCAN", "program": "dft", "known_error": "In our tests on 74 crystals, none a known magnet or with a U, 83 quadrupole couplings lay typically 10% from the measured ones, but small ones can be far off, and in four salts with nearly degenerate d orbitals Fe's Mössbauer splittings were mostly 1.6 to 3 times too large."}, "notes": ["The gradients are for atoms at rest. Vzz is the tensor's principal value of largest size. A coupling is the size of eQVzz/h, for the isotope's tabulated quadrupole moment Q (Stone, IAEA, INDC(NDS)-0833, 2021). A site's number counts its element's sites in the structure's order.", "Spin–orbit coupling is left out, which can move the gradients at and beside W. In our tests it moved some heavy elements' by next to nothing, and Bi's in Bi₂Se₃ by over half.", "We haven't compared a gradient at W with measurement, so the known error doesn't cover it.", "The gradients are those of the magnetic state, whose order, uneven filling of the orbitals or slight distortion can give a site a gradient or an asymmetry that the structure's symmetry forbids. Where it makes a site's atoms differ, the largest is given. An NQR line leaves out the hyperfine field of that order, which would split it.", "The remaining notes are on the crystal's structure and ground state.", "r²SCAN can choose the wrong magnetic order, or give one to a crystal that really has none."], "caution": "Some of these results are doubtful; see the notes after them.", "structure": {"cell": {"a": 5.46, "b": 5.65, "c": 5.755, "alpha": 118, "beta": 118.6, "gamma": 90.07}, "sites": [["Ag", "1a", 0, 0, 0], ["Ca", "1a", 0.2634, 0.822, 0.5456], ["Ca", "1a", 0.7697, 0.3271, 0.5391], ["W", "1a", 0.4893, 0.479, 0.9805], ["O", "1a", 0.1302, 0.196, 0.8239], ["O", "1a", 0.236, 0.6857, 0.8613], ["O", "1a", 0.3808, 0.2267, 0.556], ["O", "1a", 0.5707, 0.6442, 0.3855], ["O", "1a", 0.695, 0.2116, 0.0655], ["O", "1a", 0.8194, 0.6913, 0.0699]], "relaxed_in": "r²SCAN", "starting_structure": "a calculated one from the Materials Project"}, "values": {"sites": {"Ag": {"Vzz_1e21_V_per_m2": -9.25, "asymmetry": 0.27}, "Ca1": {"Vzz_1e21_V_per_m2": 2.53, "asymmetry": 0.76, "isotope": "43Ca", "quadrupole_coupling_size_MHz": 2.49, "highest_NQR_line_MHz": 0.501}, "Ca2": {"Vzz_1e21_V_per_m2": 4.24, "asymmetry": 0.34, "isotope": "43Ca", "quadrupole_coupling_size_MHz": 4.18, "highest_NQR_line_MHz": 0.886}, "W": {"Vzz_1e21_V_per_m2": -21.6, "asymmetry": 0.18}, "O1": {"Vzz_1e21_V_per_m2": 8.91, "asymmetry": 0.25, "Vzz_axis": "towards a neighbouring Ag", "isotope": "17O", "quadrupole_coupling_size_MHz": 5.52, "highest_NQR_line_MHz": 1.63}, "O2": {"Vzz_1e21_V_per_m2": 4.47, "asymmetry": 0.15, "Vzz_axis": "at 28° to its shortest bond (to W)", "isotope": "17O", "quadrupole_coupling_size_MHz": 2.77, "highest_NQR_line_MHz": 0.827}, "O3": {"Vzz_1e21_V_per_m2": 2.75, "asymmetry": 0.41, "Vzz_axis": "at 27° to its shortest bond (to W)", "isotope": "17O", "quadrupole_coupling_size_MHz": 1.7, "highest_NQR_line_MHz": 0.496}, "O4": {"Vzz_1e21_V_per_m2": 1.84, "asymmetry": 0.91, "Vzz_axis": "at 49° to its shortest bond (to W)", "isotope": "17O", "quadrupole_coupling_size_MHz": 1.14, "highest_NQR_line_MHz": 0.306}, "O5": {"Vzz_1e21_V_per_m2": 8.23, "asymmetry": 0.18, "Vzz_axis": "towards a neighbouring Ag", "isotope": "17O", "quadrupole_coupling_size_MHz": 5.1, "highest_NQR_line_MHz": 1.52}, "O6": {"Vzz_1e21_V_per_m2": 3.98, "asymmetry": 0.15, "Vzz_axis": "at 34° to its shortest bond (to W)", "isotope": "17O", "quadrupole_coupling_size_MHz": 2.47, "highest_NQR_line_MHz": 0.736}}}, "ground_state": {"method": "r²SCAN", "program": "dft", "energy_above_hull_meV_per_atom": 101, "magnetic_order": "antiferromagnetic"}, "notes_on_the_results": {"notes": ["By Löwdin's projections, O1's p orbital along the axis of Vzz holds 1.53 electrons, and the two across it 1.73 each on average; O2's p orbital along the axis of Vzz holds 1.59 electrons, and the two across it 1.69 each on average; O5's p orbital along the axis of Vzz holds 1.54 electrons, and the two across it 1.73 each on average. These counts move charge from anions to cations, so they compare only between sites with like neighbours, and to about 0.03 electron. In our tests such counts followed large changes of a gradient, but not always those of about 10%.", "Where the asymmetry is near 1, Vzz's sign and axis say little.", "The remaining notes are on the crystal's structure and ground state.", "Another structure of this formula, one from the Materials Project in space group P2_1/c, lies 24 meV per atom below the crystal.", "Without a U, the gap in r²SCAN of a compound with moments on an open d shell can be several times too narrow."]}, "run_times": {"this_property": ["r²SCAN single point with electric field gradients (20 atoms, 168 k-points, spin-polarised): 54 s on 16 vCPUs (AMD EPYC).", "r²SCAN single point (20 atoms, 168 k-points, spin-polarised): 1.7 min on 16 vCPUs (Intel Xeon).", "Together these used 42 vCPU-minutes."]}}